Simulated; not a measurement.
{"formula": "K2AgVS4", "space_group": "Fddd", "property": "the band gap in the modified Becke–Johnson potential, a semilocal stand-in for a hybrid", "method": {"name": "the mBJ potential, starting from the crystal as relaxed in r²SCAN+rVV10", "program": "VASP 6.6.1", "run_in": "mBJ", "in_general": "Tran and Blaha's potential (2009) is made for gaps. It is self-consistent on the ground state's structure and magnetic order, without spin–orbit coupling. In our tests against measured gaps, it erred by 0.2 eV without bias for 29 common s–p semiconductors, where r²SCAN was 0.55 too low. mBJ averaged 0.7 too low for wide-gap insulators, 0.4 for empty d shells and 1.3 for copper(I). Open d shells can be far off. VASP gives the potential and its levels, and our own scripts find the band edges.", "caveats": ["The authors of mBJ fitted its two parameters to the measured band gaps of 23 solids, and this crystal may have been among them."]}, "values": {"band_gap_in_mBJ_in_eV": 1.76, "excess_of_the_least_direct_gap_over_the_band_gap_in_mBJ_in_eV": 0.04}, "structure": {"origin_choice": 2, "cell": {"a": 5.765, "b": 12.811, "c": 21.943}, "sites": [["K", "16g", 0.125, 0.125, 0.443], ["Ag", "8a", 0.125, 0.125, 0.125], ["V", "8b", 0.125, 0.125, 0.625], ["S", "32h", 0.0787, 0.2733, 0.9332]], "relaxed_in": "r²SCAN+rVV10", "starting_structure": "a measured one from the Crystallography Open Database"}, "notes_on_the_results": {"notes": ["Band gap in mBJ, by VASP, on the structure that r²SCAN+rVV10 gave: 1.76 eV, indirect, from a point near k = (0.5, 0, 0) to the zone-boundary point k = (0, 0, 1). The least direct gap is 1.80 eV, at a point near k = (0.5, 0, 0). Here k is in the reciprocal axes of the conventional cell.", "The potential's strength c, which follows from the cell's mean of |∇ρ|/ρ, is 1.31. Becke and Johnson's own potential has c = 1.", "Band gap in r²SCAN+rVV10 itself, by our DFT code in the ground state: 1.53 eV, indirect, from a point near k = (0.49, 0, 0) to Γ."]}, "run_times": {"this_calculation": ["VASP, mBJ ground state and band-edge search (16 atoms, 32 k-points): 7.4 min on 16 vCPUs (AMD EPYC)."]}}